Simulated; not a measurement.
{"formula": "CsKU2O7", "space_group": "P4/mmm", "property": "relaxed structure and formation energy", "method": {"name": "r²SCAN", "program": "dft", "known_error": "On compounds of Pa to Cm in our tests, with or without rVV10, it missed over 50 measured formation enthalpies by 0.07 to 0.08 eV per atom and 147 volumes by 2.2% on average. Its competing phases and elements may have used any of our builds. Put on one zero, their energies agreed within 0.13 meV per atom in nine of ten, but about one magnetic run in fifty ended in another state."}, "notes": ["A learned potential took the relaxation's first steps, and DFT finished it. No distortion of lower symmetry was looked for, except any that an order of spins or orbitals brings, so the crystal may be unstable against one.", "The values with spin–orbit coupling rest on a further run, with no atom moved. All the others leave it out. With Pa to Cm we haven't tested the coupling's effect on the formation energy against measurement, and it can differ much between functionals and between programs.", "The hull is built from a list of measured and predicted phases of these elements, in the same method. Most of those were relaxed by a learned potential and then loosely by DFT, which in a few left the potential's cell as it was.", "In our tests the cohesive energies of Th to Cm missed by up to 1 eV per atom.", "A label such as O1 counts that element's sites, in the structure's order.", "The formation energy is relative to bcc Cs, bcc K, α-U and O₂ molecules.", "Our list of phases has no other structure of this formula, so none was compared.", "Uranium has no stable isotope, so this crystal is radioactive.", "Where empty 5f levels set the gap, that in r²SCAN can be far narrower than a hybrid functional's, and we haven't tested it against measurement.", "With spin–orbit coupling a gap in r²SCAN is usually too narrow, so it needn't be nearer the real one than the gap without."], "structure": {"cell": {"a": 4.259, "c": 10.942}, "sites": [["Cs", "1a", 0, 0, 0], ["K", "1b", 0, 0, 0.5], ["U", "2h", 0.5, 0.5, 0.3056], ["O", "1d", 0.5, 0.5, 0.5], ["O", "2h", 0.5, 0.5, 0.1343], ["O", "4i", 0, 0.5, 0.3174]], "relaxed_in": "r²SCAN", "before_relaxation": {"source": "a calculated one from the Alexandria database", "space_group": "P4/mmm", "cell": {"a": 4.282, "c": 11.154}, "sites": [["Cs", "1a", 0, 0, 0], ["K", "1b", 0, 0, 0.5], ["U", "2h", 0.5, 0.5, 0.3076], ["O", "1d", 0.5, 0.5, 0.5], ["O", "2h", 0.5, 0.5, 0.1372], ["O", "4i", 0, 0.5, 0.3185]]}}, "values": {"formation_energy_eV_per_atom": -3.024, "energy_above_hull_meV_per_atom": 34, "cohesive_energy_eV_per_atom": 5.96, "band_gap_eV": 1.87, "gap_is_direct": false, "least_direct_gap_eV": 1.95, "density_g_per_cm3": 6.36, "volume_Å3_per_atom": 18.04, "magnetic_order": "none", "formation_energy_with_spin_orbit_eV_per_atom": -3.064, "band_gap_with_spin_orbit_eV": 1.31, "least_direct_gap_with_spin_orbit_eV": 1.55, "dimensions_of_bonding": 3, "is_polar": false, "nearest_neighbours_Å": {"U–O": 1.87, "K–O": 2.92, "Cs–O": 3.35}, "neighbours": {"Cs": "8 O at 3.35 Å [distorted CsO₈ cube]", "K": "12 O (8 at 2.92 and 4 at 3.01 Å) [KO₁₂ cuboctahedron]", "U": "6 O (1 at 1.87 and 5 at 2.13 Å) [UO₆ octahedron, uneven bonds, angles 87 to 93°]", "O1": "2 U at 2.13 Å (180° apart) and 4 K at 3.01 Å", "O2": "1 U at 1.87 Å and 4 Cs at 3.35 Å", "O3": "2 U at 2.13 Å (173° apart) and 2 K at 2.92 Å"}, "shortest_distances_of_other_pairs_Å": {"K–U": 3.69}, "lowest_mixture_of_other_formulas": [{"formula": "Cs2U2O7", "space_group": "Imma", "share_of_atoms": 0.5, "formation_energy_eV_per_atom": -3.038, "structure_is_by_analogy": true}, {"formula": "K2U2O7", "space_group": "Imma", "share_of_atoms": 0.5, "formation_energy_eV_per_atom": -3.077, "structure_is_by_analogy": true}], "energy_above_that_mixture_meV_per_atom": 34}, "notes_on_the_results": {"notes": ["Through its 6 O, U shares corners with 5 U (U–O–U 173 to 180°). That count leaves out Cs and K.", "No moments survive from a start with parallel spins.", "The band gap is indirect, from Γ to M. The least direct gap lies at Γ."]}, "run_times": {"relaxation_and_ground_state": ["The learned potential PET-OMat, first guess at the structure, which DFT may not use (11 atoms): 8 s on 4 vCPUs (Intel Xeon).", "r²SCAN single point, 3 runs (11 atoms): from 8 s (32 k-points) to 17 s (50 k-points, spin-polarised) on 4 vCPUs (Intel Xeon), summing to 39 s.", "r²SCAN relaxation (11 atoms, 50 k-points, 6 steps): 49 s on 4 vCPUs (Intel Xeon).", "r²SCAN single point with band energies, 2 runs (11 atoms, 64 k-points): 12 s (bands at 6 k-points) and 15 s (bands at 41 k-points) on 4 vCPUs (Intel Xeon).", "r²SCAN+SOC single point with band energies (11 atoms, 32 k-points, bands at 10 k-points): 21 s on 4 vCPUs (Intel Xeon).", "r²SCAN+SOC single point with band energies (11 atoms, 32 k-points, with a search for the band edges over many further k-points): 8 s on 16 vCPUs (Intel Xeon).", "Together these used 12 vCPU-minutes."]}}